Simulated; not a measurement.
{"formula": "MnFe7", "space_group": "Im-3m", "property": "magnetic moments under pressure", "method": {"name": "r²SCAN, from cells of slightly less and more volume with the shape and atoms relaxed, at 0 K", "program": "dft", "known_error": "In our tests of r²SCAN on three strongly magnetic metals, the net moment's fall with pressure was within 12% of the measured one in two of them, but three times too small in YFe₂, and in 29 crystals whose d ln m/d ln V was 1 or more, another meta-GGA found no magnetic order in half, and typically differed by a factor of two in the rest."}, "notes": ["The remaining notes are on the crystal's structure and ground state.", "r²SCAN puts the magnetic metals Cr, Fe and Co too low in energy beside many of their compounds, so one that has been made can seem unstable, most of all where that element is among its competing phases.", "r²SCAN can give a metal moments that are too large, or that the real one lacks, and can choose the wrong order."], "caution": "Some of these results are doubtful; see the notes after them.", "structure": {"cell": {"a": 5.788}, "sites": [["Mn", "2a", 0, 0, 0], ["Fe", "6b", 0, 0.5, 0.5], ["Fe", "8c", 0.25, 0.25, 0.25]], "relaxed_in": "r²SCAN", "starting_structure": "a calculated one from the Open Quantum Materials Database"}, "values": {"log_moment_slope_with_log_volume": 0.42, "hydrostatic_bulk_modulus_GPa": 174}, "ground_state": {"method": "r²SCAN", "program": "dft", "energy_above_hull_meV_per_atom": 64, "magnetic_order": "ferromagnetic"}, "notes_on_the_results": {"notes": ["With 2% less and more volume (steps of 0.02 in ln V), and the shape and atoms relaxed, in the same magnetic order, the pressure changes by +3.62 and −3.32 GPa, which is a bulk modulus of 174 GPa.", "The integral of the spin density's size, which is 3.09 μB per atom, changes by −0.84% when squeezed and by +0.82% when stretched, so d ln m/d ln V is 0.42. The net moment changes by −0.129 and +0.131 μB per formula unit.", "Its elastic constants give a hydrostatic bulk modulus of 159 GPa instead, so the modulus and any slopes are rough."]}, "run_times": {"this_property": ["r²SCAN relaxation in a fixed cell, 3 runs (8 atoms, 10×10×10 k-mesh, spin-polarised, 1 step): 7 to 9 s each on 16 vCPUs (AMD EPYC), summing to 23 s."]}}